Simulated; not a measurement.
{"formula": "MgRh3O6", "space_group": "P2/m", "property": "magnetic ground state among collinear orders", "method": {"name": "r²SCAN", "program": "dft", "known_error": "On oxides and halides that come out as metals without a U in our tests, it told rightly whether a magnet has a net moment or is an antiferromagnet in 25 of 44, and gave moments to 32 of 38 that have no magnetic order. Its competing phases and elements may have used any of our builds. Put on one zero, their energies agreed within 0.13 meV per atom in nine of ten, but about one magnetic run in fifty ended in another state."}, "notes": ["The moments are spins alone, and a site's is that within a sphere whose radius is about 0.4 of its atom's shortest bond.", "A label such as Rh1 counts that element's sites, in the structure's order.", "Without a U, r²SCAN can turn an insulating oxide or halide with moments into a metal.", "r²SCAN can give a metal moments that are too large, or that the real one lacks, and can choose the wrong order."], "caution": "Some of these results are doubtful; see the notes after them.", "structure": {"cell": {"a": 6.056, "b": 3.074, "c": 6.189, "beta": 109.08}, "sites": [["Mg", "1a", 0, 0, 0], ["Rh", "1e", 0.5, 0.5, 0], ["Rh", "1f", 0, 0.5, 0.5], ["Rh", "1g", 0.5, 0, 0.5], ["O", "2m", 0.1846, 0, 0.4711], ["O", "2m", 0.4154, 0, 0.1674], ["O", "2n", 0.1404, 0.5, 0.8455]], "relaxed_in": "r²SCAN", "starting_structure": "a calculated one from the Alexandria database"}, "values": {"magnetic_order": "ferrimagnetic", "kind_of_order_is_decided_in_this_method": true, "net_moment_μB_per_formula_unit": 0.38, "magnetisation_T": 0.041, "site_moments_μB": {"Rh1": 0.21, "Rh2": 0.2, "Rh3": -0.22, "O3": 0.07}, "spin_polarisation_at_fermi_level_percent": -79, "list_of_orders": [{"order": "the ground state's order (spins opposed in all of the Rh2–Rh3 pairs at 3.40 Å, all of the Rh1–Rh3 pairs at 3.46 Å, none of the Rh1–Rh2 pairs at 4.99 Å and none of the Rh1–Rh1 pairs at 6.06 Å)", "energy_meV_per_magnetic_atom": 0}, {"order": "spins opposed in all of the Rh1–Rh2 pairs at 4.99 Å and all of the Rh1–Rh1 pairs at 6.06 Å (0.2 μB on only 1/3 of the Rh)", "energy_meV_per_magnetic_atom": 5.2}, {"order": "spins opposed in all of the Rh2–Rh3 pairs at 3.40 Å (0.2 μB on only 2/3 of the Rh)", "energy_meV_per_magnetic_atom": 5.5}]}, "ground_state": {"method": "r²SCAN", "program": "dft", "energy_above_hull_meV_per_atom": 73}, "notes_on_the_results": {"notes": ["By their coarse meshes of k-points, the list's energies can be several meV off.", "The polarisation is averaged over about 0.1 eV, and is negative since it favours the minority spin.", "Spins are parallel out to 3.07 Å, and opposed in all of the Rh2–Rh3 pairs at 3.40 Å and in all of the Rh1–Rh3 pairs at 3.46 Å.", "This is the lowest state found from 17 collinear starts. The list's distances and energies, per Rh, are from rougher runs with fewer k-points, on the structure relaxed from parallel spins. Some spins of a parallel start turned over by themselves, so there is no relaxed parallel state to compare with. The list leaves out further states, from +5.5 up."]}}